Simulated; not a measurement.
{"formula": "Ti2RhAu", "space_group": "I4/mmm", "property": "a calculation that gave no result", "of": {"calculation": "magnetocrystalline anisotropy", "settings": {"functional": "r2SCAN", "self-consistent": false}}, "method": {"name": "magnetocrystalline anisotropy, for the crystal as relaxed in r²SCAN", "program": "dft"}, "notes": ["The remaining notes are on the crystal's structure and ground state.", "r²SCAN can give a metal moments that are too large, or that the real one lacks, and can choose the wrong order."], "structure": {"cell": {"a": 4.01, "c": 7.753}, "sites": [["Ti", "4d", 0, 0.5, 0.25], ["Rh", "2a", 0, 0, 0], ["Au", "2b", 0, 0, 0.5]], "relaxed_in": "r²SCAN", "starting_structure": "a calculated one from the Alexandria database"}, "ground_state": {"method": "r²SCAN", "program": "dft", "energy_above_hull_meV_per_atom": 69, "magnetic_order": "antiferromagnetic"}, "notes_on_the_results": {"notes": ["The anisotropy is not settled, since the spins' response to spin–orbit coupling could not be solved."]}, "run_times": {"this_calculation": ["r²SCAN single point with force-theorem magnetic anisotropy, stopped by an error (8 atoms, 405 k-points, spin-polarised): 11 s on 16 vCPUs (AMD EPYC)."]}}